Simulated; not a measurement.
{"formula": "Cu4GeP10", "space_group": "R3m", "property": "relaxed structure and formation energy", "method": {"name": "r²SCAN", "program": "dft", "known_error": "On compounds other than oxides and halides in our tests, it missed measured formation enthalpies by 0.06 eV per atom and volumes by 1.6% on average. Its competing phases and elements may have used any of our builds. Put on one zero, their energies agreed within 0.13 meV per atom in nine of ten, but about one magnetic run in fifty ended in another state."}, "notes": ["A learned potential took the relaxation's first steps, and DFT finished it. No distortion of lower symmetry was looked for, except any that an order of spins or orbitals brings, so the crystal may be unstable against one.", "The hull is built from a list of measured and predicted phases of these elements, in the same method. Most of those were relaxed by a learned potential and then loosely by DFT, which in a few left the potential's cell as it was.", "In our tests the cohesive energies of 22 transition metals missed by 0.4 eV per atom on average, and a compound carries its elements' errors in proportion.", "A label such as Cu1 counts that element's sites, in the structure's order.", "The formation energy is relative to fcc Cu, diamond Ge and black P (measured enthalpies usually start from red P or else from white P, which lies higher).", "Our list of phases has no other structure of this formula, so none was compared."], "caution": "Some of these results are doubtful; see the notes after them.", "values": {"formation_energy_eV_per_atom": -0.136, "energy_above_hull_meV_per_atom": 24, "cohesive_energy_eV_per_atom": 3.69, "band_gap_eV": 0.24, "gap_is_direct": false, "least_direct_gap_eV": 0.93, "density_g_per_cm3": 3.91, "volume_Å3_per_atom": 18.01, "magnetic_order": "none", "dimensions_of_bonding": 3, "is_polar": true, "nearest_neighbours_Å": {"P–P": 2.17, "Cu–P": 2.21, "Ge–P": 2.56}, "neighbours": {"Cu1": "4 P (3 at 2.24 and 1 at 2.26 Å) [CuP₄ tetrahedron]", "Cu2": "3 P (2 at 2.21 and 1 at 2.22 Å) and 1 Ge at 3.20 Å [CuP₃, with angles of 112 and 114°]", "Ge": "3 P at 2.56 Å and 3 Cu at 3.20 Å", "P1": "3 P at 2.17 Å and 1 Cu at 2.26 Å", "P2": "2 P at 2.17 and 2.18 Å and 2 Cu at 2.21 Å", "P3": "3 P (1 at 2.18 and 2 at 2.21 Å) and 1 Cu at 2.24 Å", "P4": "2 P at 2.21 Å, 1 Cu at 2.22 Å and 1 Ge at 2.56 Å"}, "shortest_distances_of_other_pairs_Å": {"Cu–Cu": 3.45}, "lowest_mixture_of_other_formulas": [{"formula": "CuP2", "space_group": "P2_1/c", "share_of_atoms": 0.5, "formation_energy_eV_per_atom": -0.169, "structure_is_from": "the Materials Project"}, {"formula": "Cu2P7", "space_group": "C2/m", "share_of_atoms": 0.3, "formation_energy_eV_per_atom": -0.154, "structure_is_from": "the Materials Project"}, {"formula": "CuGe2P3", "space_group": "Cc", "share_of_atoms": 0.2, "formation_energy_eV_per_atom": -0.142, "structure_is_from": "Alexandria"}], "energy_above_that_mixture_meV_per_atom": 24}, "structure": {"cell": {"a": 7.232, "c": 17.896}, "sites": [["Cu", "3a", 0, 0, 0], ["Cu", "9b", 0.1588, 0.8412, 0.2094], ["Ge", "3a", 0, 0, 0.4124], ["P", "3a", 0, 0, 0.8737], ["P", "9b", 0.1629, 0.8371, 0.8326], ["P", "9b", 0.1657, 0.8343, 0.711], ["P", "9b", 0.1704, 0.8296, 0.3331]], "relaxed_in": "r²SCAN", "before_relaxation": {"source": "a guess, made by putting other elements into another crystal's structure, and relaxing or resizing it with learned potentials", "space_group": "R3m", "cell": {"a": 7.262, "c": 17.891}, "sites": [["Cu", "3a", 0, 0, 0], ["Cu", "9b", 0.1541, 0.8459, 0.2105], ["Ge", "3a", 0, 0, 0.4127], ["P", "3a", 0, 0, 0.8736], ["P", "9b", 0.1616, 0.8384, 0.8319], ["P", "9b", 0.1652, 0.8348, 0.7111], ["P", "9b", 0.1704, 0.8296, 0.3345]]}}, "notes_on_the_results": {"notes": ["With a gap as narrow as this crystal's, r²SCAN can put the wrong valley lowest, as it does in Ge.", "Through its 4 P, Cu1 shares no corner. Through its 3 P, Cu2 shares corners with 2 Cu (Cu–P–Cu 103°) and 1 Ge. Through its 3 P, Ge shares corners with 3 Cu.", "The relaxed crystal is itself among the listed phases, one built by analogy with a form of Cu₄SnP₁₀.", "No moments survive from a start with parallel spins.", "The band gap is indirect, from Γ to the zone-boundary point k = (0, 0, 1.5). The least direct gap lies at the zone-boundary point k = (0, 0, 1.5). Here k is in the reciprocal axes of the conventional cell.", "In r²SCAN, a gap as narrow as this crystal's is often half the real one, or less."]}, "run_times": {"relaxation_and_ground_state": ["The learned potential PET-MAD, first guess at the structure, which DFT may not use (15 atoms): 12 s on 4 vCPUs (AMD EPYC).", "r²SCAN single point, 5 runs (15 atoms): from 9 s (50 k-points, light settings) to 26 s (50 k-points, spin-polarised) on 4 vCPUs (AMD EPYC), summing to 84 s.", "r²SCAN relaxation (15 atoms, 4×4×4 k-mesh, 6 steps): 29 s on 4 vCPUs (AMD EPYC).", "r²SCAN single point with band energies (15 atoms, 108 k-points, bands at 61 k-points): 11 s on 16 vCPUs (AMD EPYC).", "r²SCAN single point with band energies (15 atoms, 108 k-points, bands at 39 k-points): 29 s on 4 vCPUs (AMD EPYC).", "Together these used 13 vCPU-minutes."]}}